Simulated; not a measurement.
{"formula": "Ca3LaAg2", "space_group": "Pmc2_1", "property": "orbital make-up of the electronic states", "method": {"name": "r²SCAN, with Löwdin's projections of the states", "program": "our DFT code", "known_error": "In our tests on 61 crystals, our DFT code and VASP agreed within 0.05 eV on a centre and 1 point on a share nine times in ten, but another choice of orbitals often changes a share by 10 to 60% of itself, and typically moves a centre by 0.1 eV, or by 0.3 for an early metal's d and 0.7 for a metal's p."}, "notes": ["Our DFT code projects the states on free atoms' orbitals, made orthogonal by Löwdin's method, and our own script averages over energy, so counts and shares are approximate.", "A shell's centre is the mean energy of the middle 80% of its filled states, over all its element's atoms, and its marks are the means around their 10% and 90% points. Its count includes its share of the bonds, so a formally empty shell has one too.", "Energies are from the Fermi level, and states are counted down to −12 eV, or −17 for La 5d. A shell may have gaps between its marks, so its centre is a mean and needn't be a level. Weight in a distant band can pull a mark far out, and the centre too.", "Densities of states are of both spins, and are converged to about 5%, except beside narrow peaks and in dips. Those at the Fermi level are averaged over about 0.1 eV, so beside a steep edge they take in its tail.", "The rest of the states lies in shells that aren't named, such as most elements' outer s, or in no orbital, as between the atoms. Most metals' empty p shells aren't projected on, so their neighbours' counts and shares take in part of that weight.", "The empty d shell of Ca is projected on for the shares, and not for the counts.", "The d shells of Ca and La are wide enough to take in part of the neighbours' states, so their weight in the filled states and at the Fermi level can be too high.", "The f shell of La is empty in the free atom, so its count is mixed in from other states, and its weight in the filled states and at the Fermi level depends much on the projection."], "caution": "The crystal's structure or ground state is in some doubt; see the notes after the results.", "structure": {"cell": {"a": 4.989, "b": 9.767, "c": 7.555}, "sites": [["Ca", "2a", 0, 0.0776, 0], ["Ca", "2a", 0, 0.3174, 0.3774], ["Ca", "2b", 0.5, 0.1755, 0.6714], ["La", "2b", 0.5, 0.428, 0.0442], ["Ag", "2a", 0, 0.3666, 0.7819], ["Ag", "2b", 0.5, 0.1391, 0.2657]], "relaxed_in": "r²SCAN", "starting_structure": "a calculated one from the Alexandria database"}, "values": {"filled_shells": {"La 5d": {"electrons_per_atom": 2.6, "centre_eV": -1.07, "lower_mark_eV": -3.8, "upper_mark_eV": -0.1}, "La 4f": {"electrons_per_atom": 0.1, "centre_eV": -1.24, "lower_mark_eV": -5.0, "upper_mark_eV": -0.1}, "Ag 4d": {"electrons_per_atom": 9.8, "centre_eV": -5.0, "lower_mark_eV": -5.1, "upper_mark_eV": -4.9}}, "states_at_the_fermi_level_per_eV_per_atom": 1.02, "mean_states_per_eV_per_atom_in_ranges_from_the_fermi_level": {"−1.5 to 0 eV": 0.62, "−0.3 to 0 eV": 0.94, "0 to 0.3 eV": 0.94, "0 to 1.5 eV": 1.16}, "shares_at_the_fermi_level_percent": {"Ca 3d": 35, "La 5d": 32, "La 4f": 2, "Ag 4d": 1, "the rest": 30}, "states_at_the_fermi_level_per_eV_per_atom_of_its_element": {"Ca 3d": 0.71, "La 5d": 1.99, "La 4f": 0.13, "Ag 4d": 0.041}}, "ground_state": {"method": "r²SCAN", "program": "our DFT code", "energy_above_hull_meV_per_atom": 47, "magnetic_order": "ferromagnetic", "kind_of_order_is_decided_in_this_method": false}, "notes_on_the_results": {"notes": ["Within 1.5 eV of the Fermi level the density of states, per eV and atom and averaged over about 0.1 eV, is highest (3.02) at the upper end of that range. Within 1.5 eV of the Fermi level it is lowest (0.39) at −0.80 eV.", "The remaining notes are on the crystal's structure and ground state.", "The magnetic order is undecided, since the lowest states are too close to rank with confidence. DFT often gives a metal weak moments that the real one lacks, so this one's may not be real."]}, "run_times": {"this_property": ["Our DFT code, r²SCAN single point with density of states, 2 runs (12 atoms, 140 k-points, 819-point k-mesh for the density of states, spin-polarised): 3.7 to 4.0 min each on 16 vCPUs (AMD EPYC).", "Of these, the runs added for the analysis of the shells (methods run: r²SCAN) used 59 vCPU-minutes.", "Of these, the runs added for the analysis of the Fermi level (methods run: r²SCAN) used 64 vCPU-minutes.", "A calculation may also rest on runs that weren't added for it."]}}